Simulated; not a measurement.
{"formula": "Cu3AuS2", "space_group": "R-3m", "property": "band gap", "method": {"name": "HSE06, without phonons or spin–orbit coupling, but for the values that name the coupling", "program": "dft", "known_error": "In our tests on 80 compounds of Cu or Ag, HSE06 missed the measured gap by 0.35 eV on average, and was usually too narrow."}, "notes": ["The change that spin–orbit coupling makes to the gap is from HSE06 made self-consistent with it."], "structure": {"cell": {"a": 6.947, "c": 8.984}, "sites": [["Cu", "9d", 0.5, 0, 0.5], ["Au", "3b", 0, 0, 0.5], ["S", "6c", 0, 0, 0.244]], "relaxed_in": "r²SCAN", "starting_structure": "a calculated one from the Alexandria database"}, "values": {"band_gap_eV": 2.67, "gap_type": "direct", "valence_top_at": "Γ", "conduction_bottom_at": "Γ", "least_direct_gap_eV": 2.67, "band_gap_with_spin_orbit_eV": 2.42, "least_direct_gap_with_spin_orbit_eV": 2.42}, "ground_state": {"method": "r²SCAN", "program": "dft", "energy_above_hull_meV_per_atom": 99, "band_gap_eV": 1.78, "band_gap_with_spin_orbit_eV": 1.56, "magnetic_order": "none"}, "notes_on_the_results": {"notes": ["The remaining notes are on the crystal's structure and ground state.", "Another structure of this formula, one built by analogy in space group R32, lies 33 meV per atom below the crystal."]}, "run_times": {"this_property": ["HSE06 single point with band energies (6 atoms, 108 k-points, bands at 3 k-points): 19 s on 16 vCPUs (AMD EPYC).", "HSE06 single point (6 atoms, 32 k-points): 4 s on 16 vCPUs (AMD EPYC).", "HSE06+SOC single point (6 atoms, 32 k-points): 22 s on 16 vCPUs (AMD EPYC).", "Together these used 12 vCPU-minutes."]}}